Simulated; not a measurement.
{"formula": "BaNd2CuO5", "space_group": "P4/mbm", "property": "relaxed structure and ground state", "method": {"name": "r²SCANh", "program": "our DFT code", "in_general": "The crystal is relaxed with density functional theory in our DFT code, a plane-wave PAW code, using r²SCANh, a hybrid of r²SCAN with a tenth of exact exchange, with spin. DFT starts from a learned potential's guess (PET-MAD or PET-OMat) where that lies near the starting structure, and from the starting structure too where the guess goes far. A few collinear magnetic orders are tried wherever a moment survives, and the relaxation keeps the starting symmetry unless such an order lowers it. All this is at 0 K, for perfectly ordered crystals, without zero-point energy, spin–orbit coupling, a Hubbard U or long-range dispersion forces. Here r²SCAN relaxes each crystal first and searches its magnetic orders. r²SCANh then relaxes it again on a coarser k-mesh, and its energy is corrected to the usual mesh by the change that r²SCAN shows between the two. That leaves an error of about 2 meV per atom in an insulator, and up to 20 in a metal. Where both functionals give a crystal no moments and a gap of over 0.15 eV, and r²SCAN shows that the coarser mesh displaces its structure, that is corrected in the same way.", "caveats": ["Holding 4f in the core can leave false steps in formation energy against La and Lu, which keep it in the valence. We haven't measured them in r²SCANh. A frozen 4f shell overstates the lanthanides' contraction. In our r²SCAN tests against measured cells, insulators' volumes were typically 2% too large with Pr or Nd and 1 to 2% too small with Dy to Tm, against 0.5% too large with Y, La or Lu.", "Our PAW files hold the 4f electrons of Nd in the core, as those of a trivalent ion, so its 4f moments and levels are left out unless a method treats that shell by name."]}, "notes": ["Nd is calculated as trivalent, with its 4f electrons held in the core, so their moment and levels are left out. Its PAW file is pslibrary's, regenerated by Quantum ESPRESSO 7.5's atomic code with an added f projector that was set by agreement with VASP.", "Holding 4f in the core can leave false steps in formation energy against La and Lu, which keep it in the valence. We haven't measured them in r²SCANh. A frozen 4f shell overstates the lanthanides' contraction. In our r²SCAN tests against measured cells, insulators' volumes were typically 2% too large with Pr or Nd and 1 to 2% too small with Dy to Tm, against 0.5% too large with Y, La or Lu."], "values": {"volume_Å3_per_atom": 14.53, "density_g_per_cm3": 7.23, "formation_energy_eV_per_atom": -2.895, "band_gap_eV": 2.92, "least_direct_gap_eV": 3.51, "magnetic_order_without_4f_moments": "ferromagnetic", "net_spin_moment_without_4f_moments_μB_per_formula_unit": 1.0, "largest_atomic_spin_moment_without_4f_moments_μB": 0.66}, "structure": {"cell": {"a": 6.708, "c": 5.814}, "sites": [["Ba", "2a", 0, 0, 0], ["Nd", "4h", 0.1724, 0.6724, 0.5], ["Cu", "2d", 0, 0.5, 0], ["O", "2b", 0, 0, 0.5], ["O", "8k", 0.3612, 0.8612, 0.2411]], "relaxed_in": "r²SCANh", "starting_structure": "a measured one from the Crystallography Open Database", "before_relaxation": {"space_group": "P4/mbm", "cell": {"a": 6.703, "c": 5.819}, "sites": [["Ba", "2a", 0, 0, 0], ["Nd", "4h", 0.1739, 0.6739, 0.5], ["Cu", "2d", 0, 0.5, 0], ["O", "2b", 0, 0, 0.5], ["O", "8k", 0.362, 0.862, 0.237]]}}, "measured": ["Measured at an unlisted temperature: a = 6.703 Å and c = 5.819 Å (Monatshefte für Chemie 117, 465, 1986; COD 2002119). The relaxed volume is 0.1% larger. In the measured cell, the relaxed fractional coordinates put every atom within 0.03 Å of its measured place."], "notes_on_the_results": {"notes": ["Relaxed BaNd₂CuO₅: space group P4/mbm, 18 atoms in the primitive cell, 14.53 Å³ per atom, 7.23 g/cm³", "Neighbours: Ba has 10 O (2 at 2.91 and 8 at 2.95 Å). Nd has 8 O (2 at 2.34, 2 at 2.48 and 4 at 2.58 Å). Cu has 4 O at 1.92 Å [CuO₄ square, angles 86 to 94°]. O1 has 4 Nd at 2.48 Å and 2 Ba at 2.91 Å. O2 has 1 Cu at 1.92 Å, 3 Nd (1 at 2.34 and 2 at 2.58 Å) and 2 Ba at 2.95 Å. The shortest Nd–Nd distance is 3.27 Å, Nd–Cu 3.34 Å, Ba–Cu 3.35 Å and Ba–Nd 3.82 Å.", "Formation energy: −2.895 eV per atom, from bcc Ba (space group Im-3m), double hcp Nd (space group P6_3/mmc), fcc Cu (space group Fm-3m) and O₂ molecules.", "Magnetism: ferromagnetic, with a net moment of 1.00 μB per formula unit (μ₀M = 0.089 T). The moments within atomic spheres, whose radii are about 0.4 of each atom's shortest bond and so grow with it, are Cu 0.66, O2 0.09 μB. Nd's 4f moment is left out, since its 4f electrons are held in the core. r²SCAN searched the magnetic orders from nine collinear starts, and its best with opposed spins was then relaxed in r²SCANh, as were parallel spins. In r²SCANh it lies 0.1 meV per Cu below them, which is too little to rank them. In r²SCAN itself, the best order with opposed spins lies 0.2 meV per Cu below parallel spins.", "r²SCAN had relaxed the crystal to 14.61 Å³ per atom.", "Band gap (r²SCANh): 2.92 eV, from the top of the valence bands at M in the majority spin to the bottom of the conduction bands at a point near k = (0.3, 0.27, 0.5) in the other. The least direct gap within one spin is 3.51 eV, at Γ. On this structure r²SCAN's gap is 1.55 eV, and its least direct gap within one spin is 2.49 eV. Here k is in the reciprocal axes of the conventional cell."]}, "run_times": {"this_calculation": ["The learned potential PET-OMat, first guess at the structure, which DFT may not use (18 atoms): 7 s on 4 vCPUs (AMD EPYC).", "Our DFT code, r²SCAN single point, 16 runs: from 5 s (18 atoms, 24 k-points, light settings) to 28 s (36 atoms, 12 k-points, spin-polarised, light settings) on 4 vCPUs, summing to 4.4 min.", "Our DFT code, r²SCAN single point, 2 runs (36 atoms, 72 k-points, spin-polarised): 16 to 70 s each on 16 vCPUs.", "Our DFT code, r²SCAN relaxation (18 atoms, 36 k-points, spin-polarised, 6 steps): 11 s on 16 vCPUs (Intel Xeon).", "Our DFT code, r²SCANh single point, 2 runs (18 atoms, 36 k-points, spin-polarised): 2.9 to 3.6 min each on 16 vCPUs (Intel Xeon).", "Our DFT code, r²SCANh single point, 2 runs (36 atoms, 18 k-points, spin-polarised): 3.0 to 4.0 min each on 32 vCPUs.", "Our DFT code, PBEsol+U single point, 4 runs (spin-polarised): from 7 s (18 atoms, 3×3×3 k-mesh) to 14 s (36 atoms, 8 k-points) on 4 vCPUs (AMD EPYC), summing to 40 s.", "Our DFT code, PBEsol+U search for the lowest filling of the orbitals, 2 runs (spin-polarised, light settings): 5 s (18 atoms, 3×3×3 k-mesh) and 7 s (36 atoms, 8 k-points) on 4 vCPUs (AMD EPYC).", "Our DFT code, r²SCANh relaxation (36 atoms, 18 k-points, spin-polarised, 5 steps): 11 min on 32 vCPUs (Intel Xeon).", "Our DFT code, r²SCANh relaxation (18 atoms, 36 k-points, spin-polarised, 5 steps): 11 min on 16 vCPUs (Intel Xeon).", "Our DFT code, r²SCAN single point with band energies, 3 runs (18 atoms, 144 k-points, spin-polarised): from 10 s (bands at 21 k-points) to 22 s (bands at 10 k-points) on 16 vCPUs, summing to 44 s.", "Our DFT code, r²SCANh single point with band energies (18 atoms, 36 k-points, bands at 5 k-points, spin-polarised): 6.3 min on 16 vCPUs (Intel Xeon).", "Together these used 17 vCPU-hours."]}}